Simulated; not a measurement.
{"fragment": "Ru(cymene)(chd)", "formula": "RuC16H22", "covered_by": "NH*, 9 in the cell, or 5.7 a nm²", "abbreviations": {"cymene": "p-cymene, C10H14", "chd": "1,3-cyclohexadiene, C6H8"}, "face": "Ru(0001)", "about": "Part of a network of reactions for the thermal atomic layer deposition of Ru on itself. The slab was cut from the crystal at rev-vdW-DF2's lattice (a = 2.711, c = 4.276 Å), and is 6.4 Å thick, with its lowest 50% of atoms held. In rev-vdW-DF2's tests of this slab with Cl, CO and an adatom, a finer k-mesh than the energies' moved an energy of adsorption by up to 0.01 eV (0.5%), a wider cell (where the site was the same) by 0.01 eV (0.6%), and more held layers by 0.07 eV (3.3%), where the percentages are of those energies' mean size.", "method": "Plane-wave PAW DFT in our DFT code. rev-vdW-DF2 made the structures and vibrations, from starts that learned potentials proposed, and r²SCAN+rVV10, optB88-vdW and RPBE are single points on those structures. optB88-vdW is close kin to rev-vdW-DF2, so their agreement shows little. RPBE has no dispersion, so it binds large fragments too weakly, to the slab and to each other. A star marks what is adsorbed. Energies are electronic, with no zero-point energy unless they say so. PET-MAD ran with D3 dispersion. The slab is Ru100, with its lowest 50 atoms held, in a cell of 1.59 nm² by 27.5 Å, with a dipole correction. Its k-mesh is 2×2 shifted for structures and 3×3 shifted for energies, which are extrapolated from a Gaussian smearing of 0.2 eV. Each energy had a search for lower electronic states. rev-vdW-DF2's also tested for a magnet, and the other methods have spin only where it found one. In a bond or a structure the slab's atoms are marked (s) and the layer's (l), and z is from the slab's highest atom under the layer alone. Atoms count as bonded within 1.22 times the sum of their covalent radii plus 0.1 Å, and hollows of different stacking aren't told apart. Wavenumbers are with the slab held still, so by the reduced mass the stretch of a bond to one of its atoms is too low, by up to about half where that atom is much the lighter. The layer is held still too, so the stretch of a heavy atom's bond to one of its light atoms can be several times too low. The layer's copies are spectators, and whatever the equation names is added to them. Every structure has that same count, which stay whole on the slab but are arranged anew, and its energy is taken against the layer alone, as its own search arranged it, which needn't be the lowest way. What is added can squeeze the spectators into the rest of a small cell, which can cost more than on a wide face at this coverage. Only a metal atom that is added, bare or in a complex, may bond to spectators, and not if one of its ligands is their like. Any other bond to one counts as another species, and so as another step. Whether such a layer would form, or last at a process's temperature, isn't tested here.", "the_layer_alone_in_rev-vdW-DF2": {"copies_by_their_bonds": {"N to 3 Ru": 9}}, "known_errors": ["Against 9 binding energies of H, O and small molecules on Ru, Rh and Ir, derived from measurements, the mean absolute error was 0.33 eV (29% of the mean size) in rev-vdW-DF2, 0.49 (43%) in r²SCAN+rVV10, 0.33 (29%) in optB88-vdW and 0.29 (25%) in RPBE. In rev-vdW-DF2, all of them were too strong. RPBE's error is mostly that of NH₃ and two alkanes, which it binds too weakly or not at all. In rev-vdW-DF2, 7 differences between them of over 0.2 eV (0.61 on average) were 25% off, and 100% had the right sign. So rev-vdW-DF2 missed our pass mark (0.2 eV and 25%, with differences under 50% off and 85% right in sign). Trends between faces are barely tested. No measured case had a halogen, a precursor or a large ligand, or was on Mo or a compound.", "In all 26 whole reactions that were checked against tabulated enthalpies (of metal halides, carbonyls and RuO₄), all four methods put the way from the gaseous precursor to the film too far uphill, by a mean 1.6 to 1.9 eV a molecule (47% to 57% of the mean size). Their spread doesn't show this error, and how it's shared among the steps is unknown.", "That check is of clean faces. Among spectators only two values were checked, water's binding among O on Ru and CO's barrier to burning among O on Rh (with 0.44 of a layer, against the measured 0.5), and the mean absolute error was 0.18 eV (20% of the mean size) in rev-vdW-DF2, 0.33 (37%) in r²SCAN+rVV10, 0.18 (21%) in optB88-vdW and 0.27 (30%) in RPBE. These are too few for a pass.", "A lower arrangement may exist. A fragment that is no step's reactant has seldom had such a start.", "Of 161 random states and tops on covered faces, a search twice as long from another seed found one lower by over 0.1 eV for 29 (18%), by 1.12 eV at most, and only a higher one for 25. It found one for 1 of the 2 that had none.", "In 14 random cases with no spin in the narrower cells, VASP's r²SCAN+rVV10 gave the saddles' heights over their two ends within 0.008 eV of this program's on average (1.0% of their mean size), and 0.04 eV at worst."], "search": "The learned potential PET-MAD relaxed 56 starts, and then 32 changes to the lowest. The starts brought the free molecule down onto the layer or into a hole in it, or took its poses from the clean face, so a lower form may lie behind a barrier. Another learned potential relaxed the lowest again. DFT relaxed 5 of the proposed structures.", "reaction": "Ru(cymene)(chd)(g) → Ru(cymene)(chd)*", "its_energy_eV": {"covered": {"rev-vdW-DF2": -1.11, "r²SCAN+rVV10": -1.38, "optB88-vdW": -1.39, "RPBE": 0.43, "range": "1.82 eV, 169% of their mean size (0.28 eV without RPBE)", "signs": "differ, but only by RPBE's"}, "clean": {"rev-vdW-DF2": -1.84, "r²SCAN+rVV10": -2.34, "optB88-vdW": -1.76, "RPBE": 1.03}}, "rise_from_the_clean_face_eV": {"rev-vdW-DF2": 0.72, "r²SCAN+rVV10": 0.96, "optB88-vdW": 0.37, "RPBE": -0.61, "range": "1.57 eV, 236% of their mean size (0.59 eV without RPBE)", "signs": "differ, but only by RPBE's"}, "in_rev-vdW-DF2": {"bonded": "no bond to the slab", "bonded_on_the_clean_face": "C to 1 Ru (×3); H to 1 Ru", "bonds_to_the_slab_Å": "none, and the nearest contact is 2.52 Å", "own_bonds_Å": {"Ru1–C6": 2.23, "C2–C6": 1.5, "Ru1–C7": 2.23, "C6–C7": 1.43, "Ru1–C9": 2.27, "C7–C9": 1.42, "Ru1–C11": 2.3, "C9–C11": 1.43, "C11–C12": 1.51, "C12–C14": 1.53, "C12–C18": 1.54, "Ru1–C22": 2.21, "C11–C22": 1.42, "Ru1–C24": 2.21, "C6–C24": 1.42, "C22–C24": 1.43, "Ru1–C26": 2.15, "Ru1–C28": 2.14, "C26–C28": 1.43, "Ru1–C30": 2.16, "C28–C30": 1.44, "C30–C32": 1.52, "C32–C35": 1.54, "Ru1–C38": 2.17, "C26–C38": 1.44, "C35–C38": 1.52}, "bader_charge_e": -0.02, "bader_charges_e": {"Ru1": 0.6, "C2": 0.04, "C6": -0.06, "C7": -0.1, "C9": -0.09, "C11": -0.06, "C12": 0.07, "C14": 0.02, "C18": 0.03, "C22": -0.1, "C24": -0.09, "C26": -0.13, "C28": -0.14, "C30": -0.11, "C32": 0.06, "C35": 0.06, "C38": -0.11}, "work_function_eV": {"the_layer_alone": 3.68, "with_it": 3.54}, "wavenumbers_cm-1": "19 30 37 41 54 59 67 70 91 109 110 137 154 176 195 198 213 233 261 312 327 337 370 381 400 415 425 433 446 515 520 552 565 621 628 663 673 788 794 806 815 827 834 841 864 878 885 888 902 909 922 936 966 976 987 996 1010 1017 1033 1044 1073 1092 1094 1117 1124 1131 1160 1187 1197 1220 1239 1256 1289 1296 1303 1305 1339 1356 1362 1363 1377 1380 1406 1408 1424 1426 1431 1435 1436 1437 1446 1450 1457 1476 1507 2865 2877 2891 2920 2922 2931 2936 2938 2959 2983 2988 2992 2996 2997 3002 3007 3008 3024 3024 3066 3078 3089", "to_the_nearest_spectators_Å": ["H15–H(l) 2.24", "H31–H(l) 2.35", "H8–H(l) 2.39"], "structure_Å": "Ru1 0.00 0.00 4.55; C2 -1.70 -2.34 6.31; H3 -2.51 -2.41 5.58; H4 -2.00 -1.64 7.10; H5 -1.57 -3.34 6.77; C6 -0.42 -1.90 5.66; C7 -0.15 -2.21 4.29; H8 -0.91 -2.73 3.70; C9 1.06 -1.80 3.67; H10 1.24 -2.07 2.62; C11 2.04 -1.05 4.38; C12 3.34 -0.67 3.71; H13 3.19 -0.81 2.62; C14 3.74 0.79 3.93; H15 4.62 1.04 3.31; H16 4.00 0.99 4.98; H17 2.92 1.47 3.64; C18 4.46 -1.64 4.13; H19 5.37 -1.46 3.53; H20 4.70 -1.51 5.20; H21 4.16 -2.68 3.96; C22 1.74 -0.69 5.72; H23 2.43 -0.06 6.28; C24 0.55 -1.14 6.37; H25 0.35 -0.84 7.41; C26 -0.11 1.96 3.67; H27 0.62 2.33 2.94; C28 -1.24 1.18 3.26; H29 -1.39 0.89 2.21; C30 -2.04 0.70 4.34; H31 -2.78 -0.07 4.10; C32 -2.43 1.63 5.48; H33 -3.27 2.27 5.16; H34 -2.81 1.03 6.32; C35 -1.22 2.47 5.92; H36 -1.43 3.55 5.81; H37 -0.99 2.30 6.98; C38 0.01 2.11 5.09; H39 0.95 2.52 5.46; H(l) 6.39 0.23 2.21; H(l) -4.10 0.26 2.18; H(l) -1.57 -4.48 2.21"}, "notes": ["Ru(cymene)(chd)* is bound differently on the clean face (C to 1 Ru (×3); H to 1 Ru), so the two faces' values are of unlike states."], "run_times": ["a search for a fragment's layers with the learned potential PET-MAD (162 atoms): 2,599 s on 16 vCPUs (AMD EPYC).", "anneals by molecular dynamics, and relaxations with a learned potential, and not DFT (118 atoms): 104 s on one shared H100.", "relaxations with a learned potential, and not DFT, 2 runs (118 to 157 atoms): 1 to 2 s each on one shared H100.", "rev-vdW-DF2 relaxation of a slab in our DFT code, 9 runs (118 to 157 atoms): 101 to 1,681 s each on 16 vCPUs (AMD EPYC, Intel Xeon).", "rev-vdW-DF2 single point on a slab in our DFT code, with a search for lower electronic states, 3 runs (118 atoms): 50 to 2,722 s each on 16 vCPUs (AMD EPYC, Intel Xeon).", "a search for a fragment's poses with the learned potential PET-MAD (139 atoms): 688 s on 16 vCPUs (AMD EPYC).", "a search for a fragment's poses among spectators with the learned potential PET-MAD (157 atoms): 820 s on 16 vCPUs (AMD EPYC).", "r²SCAN+rVV10 single point on a slab in our DFT code, with a search for lower electronic states, 2 runs (118 to 157 atoms): 401 to 529 s each on 16 vCPUs (AMD EPYC).", "optB88-vdW single point on a slab in our DFT code, with a search for lower electronic states, 2 runs (118 to 157 atoms): 131 to 538 s each on 16 vCPUs (AMD EPYC, Intel Xeon).", "RPBE single point on a slab in our DFT code, with a search for lower electronic states, 2 runs (118 to 157 atoms): 74 to 103 s each on 16 vCPUs (AMD EPYC).", "a run of our DFT code that needed more memory (157 atoms): 626 s on 16 vCPUs (AMD EPYC).", "rev-vdW-DF2 single point on a slab in our DFT code, with a search for lower electronic states (157 atoms): 951 s on 32 vCPUs (Intel Xeon).", "rev-vdW-DF2 force constants of an adsorbate by finite differences in our DFT code, 7 runs (157 atoms): 1,362 to 5,777 s each on 16 vCPUs (AMD EPYC, Intel Xeon)."]}